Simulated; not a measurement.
{"formula": "Sr2Au3Ga5", "space_group": "Ibam", "property": "orbital make-up of the electronic states", "method": {"name": "r²SCAN, with Löwdin's projections of the states", "program": "our DFT code", "known_error": "In our tests on 61 crystals, our DFT code and VASP agreed within 0.05 eV on a centre and 1 point on a share nine times in ten, but another choice of orbitals often changes a share by 10 to 60% of itself, and typically moves a centre by 0.1 eV, or by 0.3 for an early metal's d and 0.7 for a metal's p."}, "notes": ["Our DFT code projects the states on free atoms' orbitals, made orthogonal by Löwdin's method, and our own script averages over energy, so counts and shares are approximate.", "A shell's centre is the mean energy of the middle 80% of its filled states, over all its element's atoms, and its marks are the means around their 10% and 90% points. Its count includes its share of the bonds, so a formally empty shell has one too.", "Energies are from the Fermi level, and states are counted down to −12 eV, or −17 for Ga 4s and Ga 4p. A shell may have gaps between its marks, so its centre is a mean and needn't be a level. Weight in a distant band can pull a mark far out, and the centre too.", "Densities of states are of both spins, and are converged to about 5%, except beside narrow peaks and in dips. Those at the Fermi level are averaged over about 0.1 eV, so beside a steep edge they take in its tail.", "The rest of the states lies in shells that aren't named, such as most elements' outer s, or in no orbital, as between the atoms. Most metals' empty p shells aren't projected on, so their neighbours' counts and shares take in part of that weight.", "The empty d shell of Sr is projected on for the shares, and not for the counts.", "The d shell of Sr is wide enough to take in part of the neighbours' states, so its weight at the Fermi level can be too high.", "These states are calculated without spin–orbit coupling, which would split Au 5d."], "values": {"filled_shells": {"Au 5d": {"electrons_per_atom": 9.6, "centre_eV": -5.1, "lower_mark_eV": -6.2, "upper_mark_eV": -3.8}, "Ga 4s": {"electrons_per_atom": 1.3, "centre_eV": -6.33, "lower_mark_eV": -9.3, "upper_mark_eV": -1.7}, "Ga 4p": {"electrons_per_atom": 2.4, "centre_eV": -3.06, "lower_mark_eV": -7.3, "upper_mark_eV": -0.4}}, "states_at_the_fermi_level_per_eV_per_atom": 0.36, "mean_states_per_eV_per_atom_in_ranges_from_the_fermi_level": {"−1.5 to 0 eV": 0.42, "−0.3 to 0 eV": 0.42, "0 to 0.3 eV": 0.37, "0 to 1.5 eV": 0.32}, "shares_at_the_fermi_level_percent": {"Ga 4p": 54, "Sr 4d": 22, "Au 5d": 8, "Ga 4s": 7, "the rest": 9}, "states_at_the_fermi_level_per_eV_per_atom_of_its_element": {"Sr 4d": 0.41, "Au 5d": 0.095, "Ga 4s": 0.053, "Ga 4p": 0.39}}, "structure": {"cell": {"a": 10.784, "b": 12.499, "c": 6.275}, "sites": [["Sr", "8j", 0.2451, 0.3744, 0], ["Au", "4a", 0, 0, 0.25], ["Au", "8j", 0.1258, 0.6281, 0], ["Ga", "4b", 0.5, 0, 0.25], ["Ga", "8g", 0, 0.2426, 0.25], ["Ga", "8j", 0.1361, 0.1224, 0]], "relaxed_in": "r²SCAN", "starting_structure": "a calculated one from the Alexandria database"}, "ground_state": {"method": "r²SCAN", "program": "our DFT code", "energy_above_hull_meV_per_atom": 0, "magnetic_order": "none"}, "notes_on_the_results": {"notes": ["Within 1.5 eV of the Fermi level the density of states, per eV and atom and averaged over about 0.1 eV, is highest (0.46) at −0.65 eV. Within 1.5 eV of the Fermi level it is lowest (0.26) at +1.00 eV."]}, "run_times": {"this_property": ["Our DFT code, r²SCAN single point with density of states, 2 runs (20 atoms, 7×7×7 k-mesh, 12×12×12 k-mesh for the density of states): 92 s to 3.4 min each on 16 vCPUs.", "Of these, the runs added for the analysis of the shells (methods run: r²SCAN) used 25 vCPU-minutes.", "Of these, the runs added for the analysis of the Fermi level (methods run: r²SCAN) used 54 vCPU-minutes.", "A calculation may also rest on runs that weren't added for it."]}}